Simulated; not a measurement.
{"formula": "Na3Ni(CO3)(PO4)", "space_group": "P2_1/m", "property": "Bader charges", "method": {"name": "r²SCAN+U (U = 2.4 eV on Ni), with Bader's analysis of the density", "program": "our DFT code", "known_error": "In our tests on over 100 crystals, our DFT code's and VASP's mean charges of an element differed by 0.01 e in the median, and by about 0.3 e at most, in perchlorates, where our DFT code's match a calculation with all the electrons."}, "notes": ["Sites are numbered by element in the order of the structure's list, and are given only where an element's atoms differ by 0.05 e or more.", "A Bader charge is not an oxidation state: in a salt it's usually smaller, and in an alloy it also counts how the atoms share the space.", "Our own script averages the atoms' charges, and gives any maximum of the density on a bond between two like atoms of a non-metal or metalloid to those atoms.", "The remaining notes are on the crystal's structure and ground state.", "In our tests on oxides of divalent Mn or Ni, the gap in r²SCAN with a U was mostly too narrow, by up to 1.8 eV.", "r²SCAN+U can choose the wrong magnetic order, or give one to a crystal that really has none."], "caution": "The crystal's structure or ground state is in some doubt; see the notes after the results.", "values": {"mean_charges_e": {"Na": 0.89, "Ni": 1.39, "C": 2.34, "P": 3.87, "O": -1.47}, "charges_of_unlike_sites_e": {"O1": -1.56, "O2": -1.33, "O3": -1.56, "O4": -1.37, "O5": -1.32, "O6": -1.57}, "mean_basin_volumes_Å3": {"Na": 8.3, "Ni": 9.4, "C": 3.5, "P": 2.8, "O": 15.3}}, "structure": {"cell": {"a": 5.097, "b": 6.578, "c": 8.819, "beta": 90.73}, "sites": [["Na", "2e", 0.232, 0.25, 0.0817], ["Na", "4f", 0.2509, 0.5049, 0.7315], ["Ni", "2e", 0.7803, 0.25, 0.6512], ["C", "2e", 0.7249, 0.25, 0.9368], ["P", "2e", 0.2918, 0.25, 0.4152], ["O", "2e", 0.1485, 0.25, 0.5667], ["O", "2e", 0.5176, 0.25, 0.8514], ["O", "2e", 0.5916, 0.25, 0.4474], ["O", "2e", 0.7088, 0.25, 0.0814], ["O", "2e", 0.9506, 0.25, 0.8719], ["O", "4f", 0.2199, 0.0631, 0.3168]], "relaxed_in": "r²SCAN+U (U = 2.4 eV on Ni)", "starting_structure": "a calculated one from the Materials Project"}, "ground_state": {"method": "r²SCAN+U", "program": "our DFT code", "energy_above_hull_meV_per_atom": 0, "magnetic_order": "antiferromagnetic"}, "notes_on_the_results": {"notes": ["The remaining notes are on the crystal's structure and ground state.", "Learned potentials relaxed some other structures of this formula and put them higher, and DFT didn't calculate them, so one may still be lower."]}, "run_times": {"this_property": ["Our DFT code, r²SCAN+U single point with Bader charges (52 atoms, 72 k-points, spin-polarised): 2.6 min on 16 vCPUs (AMD EPYC)."]}}